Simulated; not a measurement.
{"formula": "Ag5ZnIn", "space_group": "P4/mmm", "property": "Bader charges", "method": {"name": "r²SCAN, with Bader's analysis of the density", "program": "our DFT code", "known_error": "In our tests on over 100 crystals, our DFT code's and VASP's mean charges of an element differed by 0.01 e in the median, and by about 0.3 e at most, in perchlorates, where our DFT code's match a calculation with all the electrons."}, "notes": ["A Bader charge is not an oxidation state: in a salt it's usually smaller, and in an alloy it also counts how the atoms share the space.", "Our own script averages the atoms' charges, and gives any maximum of the density on a bond between two like atoms of a non-metal or metalloid to those atoms.", "Electrons between the atoms, as in an electride, count as an atom's unless the density has a maximum there."], "structure": {"cell": {"a": 4.274, "c": 7.059}, "sites": [["Ag", "1a", 0, 0, 0], ["Ag", "4i", 0, 0.5, 0.286], ["Zn", "1b", 0, 0, 0.5], ["In", "1c", 0.5, 0.5, 0]], "relaxed_in": "r²SCAN", "starting_structure": "a calculated one from the Alexandria database"}, "values": {"mean_charges_e": {"Ag": -0.14, "Zn": 0.27, "In": 0.43}, "mean_basin_volumes_Å3": {"Ag": 19.4, "Zn": 13.4, "In": 18.7}}, "ground_state": {"method": "r²SCAN", "program": "our DFT code", "energy_above_hull_meV_per_atom": 87, "magnetic_order": "none"}, "run_times": {"this_property": ["Our DFT code, r²SCAN single point with Bader charges (7 atoms, 720 k-points): 11 s on 4 vCPUs (AMD EPYC)."]}}